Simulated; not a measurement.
{"formula": "CoCl2·H2O", "space_group": "Pna2_1", "property": "refractive index and optical absorption", "method": {"name": "r²SCAN+U+rVV10 by independent particles, moved to HSE06's gap, without excitons, local fields, phonons or spin–orbit coupling", "program": "dft", "known_error": "We have no test on magnets, and in our tests on 54 other crystals with direct gaps over 1.2 eV, it missed the refractive index measured below the gap by 3% on average."}, "notes": ["In a magnet one shift for all transitions is crude, and those within an ion's own shell, which colour many such crystals, are missing. Local fields would lower the index and the absorption most for light polarised perpendicular to its chains.", "The onsets share the error of HSE06's gap. In our tests on 44 magnetic insulators of 3d metals, HSE06 missed the measured gap, mostly an edge of absorption, by 0.7 eV on average, and was usually too wide.", "Coordinates of k are in the reciprocal axes of the conventional cell.", "The remaining notes are on the crystal's structure and ground state.", "In our tests on five chlorides and bromides, the gap in r²SCAN with a U was up to 1.5 eV too narrow.", "r²SCAN+U+rVV10 can choose the wrong magnetic order, or give one to a crystal that really has none.", "With a U, an order of the d orbitals can distort a crystal far more than it really does."], "values": {"refractive_index_at_long_wavelengths": 1.75, "electronic_permittivity": 3.08, "refractive_index_at_589_nm": 1.78, "refractive_index_at_589_nm_by_polarisation": {"along a": 1.79, "along b": 1.76, "along c": 1.79}, "birefringence_at_long_wavelengths": 0.026, "birefringence_at_589_nm": 0.028, "abbe_number": 41, "onset_of_direct_absorption_at_1_per_μm_eV": 4.68, "onset_above_band_gap_eV": 0.38, "onset_of_direct_absorption_at_10_per_μm_eV": 5.53, "direct_absorption_at_589_nm_per_μm": 0, "efficiency_of_an_ideal_solar_cell_0.5_μm_thick_by_direct_absorption_percent": 0.0}, "structure": {"cell": {"a": 8.766, "b": 11.14, "c": 3.503}, "sites": [["Co", "4a", 0.179, 0.0206, 0], ["O", "4a", 0.1646, 0.6513, 0.4928], ["H", "4a", 0.0549, 0.6402, 0.5158], ["H", "4a", 0.1899, 0.7362, 0.5119], ["Cl", "4a", 0.0316, 0.1281, 0.4977], ["Cl", "4a", 0.1892, 0.4101, 0.0025]], "relaxed_in": "r²SCAN+U+rVV10 (U = 2.3 eV on Co)", "starting_structure": "a measured one from the Crystallography Open Database"}, "ground_state": {"method": "r²SCAN+U+rVV10", "program": "dft", "energy_above_hull_meV_per_atom": 0, "magnetic_order": "antiferromagnetic"}, "notes_on_the_results": {"notes": ["Every transition is moved up by 1.14 eV, which makes the least direct gap 4.37 eV, as in HSE06. The band gap in HSE06 is 4.31 eV, and without phonons nothing is absorbed between the two.", "The transition across r²SCAN+U+rVV10's least direct gap, at the zone-boundary point k = (0.5, 0, 0), is forbidden or nearly so: its Kane energy 2|p|²/m is under 0.01 eV. The first transition at that point whose mean Kane energy is 1 eV or more lies 1.51 eV higher.", "Direct absorption that is under 1 per μm, but can still matter in a thick piece, begins at the least direct gap of 4.37 eV.", "The polarisations' onsets lie close together: their spread, from where one reaches 1 per μm to where all do, is 0.07 eV.", "Up to 11 eV, the mean ε₂, smoothed, has peaks of 1.9 at 6.5 eV, 1.4 at 7.4 eV, 3.7 at 9.8 eV and 4.4 at 10.7 eV.", "The remaining notes are on the crystal's structure and ground state.", "The crystal's relaxation began in space group Pnma with 24 atoms in the primitive cell, and didn't keep that symmetry."]}, "run_times": {"this_property": ["HSE06 single point with band energies (24 atoms, 24 k-points, bands at 5 k-points, spin-polarised): 2.5 min on 16 vCPUs (AMD EPYC).", "r²SCAN+U+rVV10 single point with independent-particle optics, 2 runs (24 atoms, 144 k-points, spin-polarised): 2.8 min (1 k-point for the optics, 59 empty bands) and 17 min (93 empty bands) on 16 vCPUs (AMD EPYC).", "Together these used 5.9 vCPU-hours."]}}